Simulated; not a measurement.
{"formula": "Ti2AuIn", "space_group": "P4/mmm", "property": "optical response and colour of a metal", "method": {"name": "r²SCAN", "program": "dft", "known_error": "In our tests on 21 metals, its reflectance near 633 nm missed the measured one by 4 percentage points in the median, but by 19 to 28 in copper, TiN and AuAl₂, and in an earlier test by 38 in VN."}, "notes": ["The spectrum is that of independent particles, without local fields or spin–orbit coupling. The free electrons' damping isn't calculated, but taken as 0.1 eV. The transitions between bands are smeared by 0.1 eV, and their lifetimes, which would smooth peaks and dips, are left out.", "A reflectance is a flat surface's at normal incidence, and the colour is that of its mirror reflection in daylight. They and ε are means over polarisations. The film is free-standing and has that mean ε, and the sunlight is AM1.5G. The sphere is far smaller than the wavelength, and a value for a range is a mean over photon energy.", "r²SCAN puts the filled d bands of Au too high, so any transitions from them begin too low, in a true metal by some tenths of an eV. These are the figures of the magnetic order that is given, and can change much with that order. The plasma energy and colour can be far off if the moments are false.", "The lowest plasmon is taken as the first energy at which ε₁ rises through zero with an ε₂ under 2, or under 5 if that zero is sharp. The strongest peak of energy loss can lie far higher. Over 8 eV ε₁ often grazes zero, so the plasmon can be many eV wide, and another zero could have counted. Its energy hasn't been tested against measurement.", "The remaining notes are on the crystal's structure and ground state.", "r²SCAN can give a metal moments that are too large, or that the real one lacks, and can choose the wrong order."], "caution": "The crystal's structure or ground state is in some doubt; see the notes after the results.", "structure": {"cell": {"a": 4.09, "c": 4.278}, "sites": [["Ti", "2e", 0, 0.5, 0.5], ["Au", "1a", 0, 0, 0], ["In", "1c", 0.5, 0.5, 0]], "relaxed_in": "r²SCAN", "starting_structure": "a calculated one from the Alexandria database"}, "values": {"unscreened_plasma_energy_of_free_electrons_eV": 4.66, "least_unscreened_plasma_energy_over_polarisations_eV": 3.57, "polarisation_of_plasmon_and_onset": "across c", "lowest_plasmon_eV": 13.04, "interband_onset_eV": null, "reflectance_percent": {"450 nm": 44, "550 nm": 46, "633 nm": 48, "650 nm": 49}, "permittivity_at_633_nm": {"ε1": 0.36, "ε2": 15}, "interband_ε2": {"0.5 eV": 36, "0.75 eV": 31, "1 eV": 23, "1.25 eV": 21, "1.5 eV": 18, "2 eV": 14, "3 eV": 11, "5 eV": 16}, "colour_CIELAB": {"L*": 74, "a*": -1, "b*": 2, "C*": 2}, "sunlight_absorbed_by_an_opaque_piece_percent": 46, "daylight_through_a_10_nm_film_percent": 30, "width_of_hyperbolic_range_eV": 0.0, "absorption_of_a_small_sphere_in_water_um2_per_um3": {"400 to 700 nm": 18, "700 to 1350 nm": 7.1}, "mean_interband_ε2_from_800_to_2500_nm": 25}, "ground_state": {"method": "r²SCAN", "program": "dft", "energy_above_hull_meV_per_atom": 0, "magnetic_order": "ferromagnetic", "kind_of_order_is_decided_in_this_method": false}, "notes_on_the_results": {"notes": ["The free electrons' plasma energy is 4.66 eV (5.1 across c and 3.6 along c). The plasmon is given for light polarised across c, where the crystal conducts best. That polarisation's ε₁ first rises through zero at 1.68 eV, but with an ε₂ of 16 that is too damped to count as a plasmon. The lowest zero that is sharp, or has little loss, is the plasmon at 13.04 eV.", "Up to 8 eV, the mean ε₂ of the transitions between bands has a local peak of 16 at 5.1 eV. For light polarised across c, the ε₂ of the transitions between bands is already over 1 at 0.3 eV, the lowest energy that is looked at, so no onset is given. A clear window, in which it stays under 1 just above the plasmon, is looked for only where the plasmon lies under 5 eV.", "At 633 nm, by axis, ε is 1.3 + 14i across c and −1.6 + 16i along c. Depending on the polarisation, it reflects 47% across c and 52% along c, a contrast of 6 points by the unrounded values.", "Between 0.5 and 5 eV, a small sphere of it in water absorbs with its most prominent peak at 3.72 eV, where its cross-section for each volume is 32 μm² per μm³ and ε is 2.1 + 5.6i for the polarisation that absorbs most. The sphere's plasmon needs ε₁ near −3.5 and a small ε₂.", "From 1.69 eV to 2.53 eV, ε₁ is negative for one polarisation and positive for another, and that is the widest of several such stretches. But to count as hyperbolic it has to be larger in size than ε₂ in both, and no such range is 0.05 eV wide. Within that stretch it comes nearest at 2.04 eV, where ε is 2.3 + 14i across c and −1.6 + 15i along c.", "The remaining notes are on the crystal's structure and ground state.", "The magnetic order is undecided, since the lowest states are too close to rank with confidence."]}, "run_times": {"this_property": ["r²SCAN single point with independent-particle optics (4 atoms, 2,880 k-points, 1,440-point k-mesh for the optics, 62 bands, k·p interpolation between the k-points, spin-polarised): 99 s on 4 vCPUs (AMD EPYC)."]}}